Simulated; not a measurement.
{"formula": "Dy2Zn(SO4)2(TeO3)2", "space_group": "P-1", "property": "lattice thermal conductivity", "of": {"temperature_K": 300}, "method": {"name": "the phonons' Boltzmann equation with three-phonon, four-phonon and isotope scattering, and wave-like tunnelling between branches, on forces from r²SCAN", "program": "Our DFT code, and phono3py 4.13, with our own scripts for the force constants, the four-phonon rates and the isotopes' scattering", "known_error": "In our test of r²SCAN near 300 K on 44 crystals that are bonded in three dimensions, it lay typically 13% above single crystals' measured values and 50% above polycrystals', and one in ten was off by a factor of 2. Our first tests had four-phonon rates from the quartic constants alone. With this record's method, on r²SCAN's or r²SCAN+rVV10's forces from our DFT code, 68 crystals' conductivities near 300 K lay a median of 12% above their measured values, and missed them by a factor of 1.3 on average. Most of those have no molecular ion."}, "notes": ["The crystal is taken as perfectly ordered, and any mixing of its elements on one kind of site, as in a solid solution, would usually lower the conductivity, and greatly if their masses differ widely.", "The conductivity is a mean over directions, for the perfect lattice as it is at 0 K, whether or not that survives to this temperature.", "The force constants were fitted to the forces in 142 randomly displaced supercells, with Born charges found by perturbation theory in our DFT code with r²SCAN.", "The strongest bonds set the cubic forces' share, which says little of a loosely held atom.", "The carriers' medians are weighted by the heat that each mode carries, and that of the free path needn't be the product of the other two. These medians follow whichever modes still carry the heat, so more scattering can raise them.", "Branches are counted from the lowest at each wavevector.", "The phonons' mesh has 315 wavevectors, and a listed mode's share of the heat is that of all its equivalent wavevectors together. The modes nearest Γ also stand for the longer waves that the mesh misses, so their shares, and those of the lowest frequencies, depend on the mesh.", "Tunnelling between branches is in the conductivity, and is left out of the shares of the heat and of the medians.", "The 4f levels of Dy, which scatter phonons and hold heat in a real crystal, are left out.", "An element's sites are numbered in the order in which the structure lists them.", "Wavevectors q are in the reciprocal axes of the conventional cell.", "Our tests of these vibrations against measurement had no crystal with a partly filled 4f shell in the core.", "The values leave out spin–orbit coupling.", "The remaining notes are on the crystal's structure and ground state.", "Dy is calculated as trivalent, with its 4f electrons held in the core, so their moment and levels are left out. Its PAW file is pslibrary's, regenerated with an added f projector that was set by agreement with VASP.", "The gap in r²SCAN is usually too narrow, but the 4f levels that are left out, above all Pr's and Tb's, can really lie inside a wide gap, and make the real one narrower still.", "The ground state's values with spin–orbit coupling are our DFT code's without it, plus the changes that VASP finds in r²SCAN, since our DFT code can't add it with our PAW files that hold 4f electrons in the core."], "structure": {"cell": {"a": 5.246, "b": 7.798, "c": 8.077, "alpha": 64.27, "beta": 73.23, "gamma": 85.52}, "sites": [["Dy", "2i", 0.0782, 0.2515, 0.5175], ["Zn", "1a", 0, 0, 0], ["Te", "2i", 0.4843, 0.7264, 0.1616], ["S", "2i", 0.2394, 0.7534, 0.7491], ["O", "2i", 0.1079, 0.5911, 0.7524], ["O", "2i", 0.1323, 0.7705, 0.9302], ["O", "2i", 0.1784, 0.924, 0.587], ["O", "2i", 0.2491, 0.5601, 0.395], ["O", "2i", 0.2489, 0.9231, 0.1676], ["O", "2i", 0.2789, 0.1937, 0.7473], ["O", "2i", 0.4708, 0.2675, 0.2861]], "relaxed_in": "r²SCAN", "starting_structure": "a calculated one from the Materials Project"}, "values": {"conductivity_W_per_m_K": 2.0, "conductivity_by_axis_W_per_m_K": {"a": 2.5, "b": 1.8, "c": 1.8}, "principal_conductivities_W_per_m_K": [1.7, 1.9, 2.6], "isotopically_pure_conductivity_W_per_m_K": 2.1, "conductivity_in_100_nm_grains_W_per_m_K": 1.7, "conductivity_by_axis_within_one_100_nm_grain_W_per_m_K": {"a": 2.1, "b": 1.4, "c": 1.4}, "frequency_below_which_heat_is_carried_in_100_nm_grains_cm-1": {"50%": 50, "90%": 198}, "percent_of_heat_by_the_lowest_three_branches_in_100_nm_grains": 69, "lattice_thermal_diffusivity_mm2_per_s": 0.94, "isochoric_heat_capacity_MJ_per_m3_K": 2.17, "heat_carriers": {"median_free_path_nm": 19, "median_speed_km_per_s": 2.3, "median_lifetime_ps": 7.8, "percent_of_heat_capacity_that_carries_half_the_heat": 0.86}, "frequency_below_which_heat_is_carried_cm-1": {"50%": 43, "90%": 163}, "percent_of_heat_by_frequency_cm-1": {"0 to 50": 60, "50 to 100": 23, "100 to 150": 6, "150 to 200": 4, "200 to 250": 2, "250 to 300": 1, "over 300": 5}, "percent_of_heat_by_branch": {"1": 26, "2": 30, "3": 19, "4": 3, "5": 2, "6": 2, "7 to 63": 18}, "modes_that_carry_the_most_heat": [{"branch": 3, "at": "q = (1/9, 0, 0)", "equivalent_wavevectors": 2, "frequency_cm-1": 33, "speed_km_per_s": 4.2, "lifetime_ps": 15, "percent_of_heat": 2.5}, {"branch": 3, "at": "q = (0, 1/7, 0)", "equivalent_wavevectors": 2, "frequency_cm-1": 30, "speed_km_per_s": 4.2, "lifetime_ps": 17, "percent_of_heat": 2.5}, {"branch": 2, "at": "q = (1/9, 1/7, 1/5)", "equivalent_wavevectors": 2, "frequency_cm-1": 26, "speed_km_per_s": 2.5, "lifetime_ps": 32, "percent_of_heat": 2.0}, {"branch": 2, "at": "q = (1/9, 0, 1/5)", "equivalent_wavevectors": 2, "frequency_cm-1": 24, "speed_km_per_s": 2.8, "lifetime_ps": 26, "percent_of_heat": 1.9}, {"branch": 2, "at": "q = (1/9, 0, 0)", "equivalent_wavevectors": 2, "frequency_cm-1": 20, "speed_km_per_s": 2.8, "lifetime_ps": 27, "percent_of_heat": 1.9}, {"branch": 2, "at": "q = (0, 1/7, 0)", "equivalent_wavevectors": 2, "frequency_cm-1": 17, "speed_km_per_s": 2.5, "lifetime_ps": 36, "percent_of_heat": 1.9}, {"branch": 3, "at": "q = (0, 0, 1/5)", "equivalent_wavevectors": 2, "frequency_cm-1": 36, "speed_km_per_s": 3.6, "lifetime_ps": 15, "percent_of_heat": 1.9}, {"branch": 1, "at": "q = (0, 0, 1/5)", "equivalent_wavevectors": 2, "frequency_cm-1": 24, "speed_km_per_s": 2.6, "lifetime_ps": 25, "percent_of_heat": 1.7}], "heat_capacity_weighted_anharmonic_linewidth_percent_of_frequency": 2.5, "cubic_forces_at_classical_thermal_displacements_percent_of_harmonic": 14, "four_phonon_percent_of_heat_carrying_phonons_scattering": 7, "tunnelling_percent_of_conductivity": 13}, "ground_state": {"method": "r²SCAN", "program": "our DFT code", "energy_above_hull_meV_per_atom": 0, "magnetic_order_without_4f_moments": "none"}, "notes_on_the_results": {"notes": ["The isotopes' scattering is by Tamura's formula, with each atom's density of modes from our own sum over 15,873 wavevectors, in place of phono3py's widths.", "The four-phonon rates are our own sum of the golden rule. Beside the quartic constants, their amplitude has the cubic ones in second order, which cancel much of the quartic term where stiff bonds swing.", "Resonances, which the three-phonon rates already count, are subtracted from the four-phonon ones, and a rate that then falls below zero is set to zero.", "The direction of the lowest principal value lies 28° from b.", "The conductivity would be 7% higher without four-phonon scattering, and 1% lower in the relaxation-time approximation.", "Our own correction for the longest sound waves, which phono3py's mesh samples poorly, gives 14% of the conductivity.", "The grains' walls are taken to scatter every phonon. The conductivity in grains includes 0.27 W/(m K) of tunnelling, which was calculated again with the walls' scattering added to the modes' widths. The values by axis within one grain include tunnelling.", "Tunnelling isn't calculated again for the mean values without four-phonon scattering and with one isotope of each element, but is held at 0.27 W/(m K).", "By the fitted force constants, the lowest optical mode at Γ is 67 cm⁻¹, with 48% of its kinetic energy on O (24% on O1 and 19% on O7) and 34% on Dy; and the lowest mode of the waves that double the cell, at q = (0, 1/2, 0), is 28 cm⁻¹, moving the atoms mostly along a, with 34% of its kinetic energy on Dy, 30% on O, 20% on Te and 10% on S. Under 40 cm⁻¹ the fit can be off by tens of cm⁻¹, and can hide a weak instability. A mode can be low because its atoms are heavy, so these shares needn't show which atom is held most loosely.", "A separate calculation of its harmonic spectrum, by frozen waves, found no imaginary mode at its own wavevectors."]}, "run_times": {"this_property": ["Drawing of randomly displaced supercells: 3 s on 4 vCPUs (AMD EPYC).", "Our DFT code, r²SCAN single point, 130 runs: from 7 s (63 atoms, 6 k-points) to 33 s (105 atoms, 2×2×2 k-mesh) on 16 vCPUs, summing to 29 min.", "Our DFT code, r²SCAN single point, 16 runs: from 20 s (63 atoms, 3 k-points) to 29 s (63 atoms, 4 k-points) on 4 vCPUs (AMD EPYC), summing to 6.8 min.", "Our DFT code, r²SCAN DFPT permittivity and Born charges with their ground state (21 atoms, 45 k-points): 1.8 min on 16 vCPUs (AMD EPYC).", "phono3py and our own script, phonon Boltzmann transport with three-phonon scattering and randomly sampled four-phonon processes, after a fit of force constants to given forces (21 atoms, 315 three-phonon q-points): 27 min on 16 vCPUs (Intel Xeon).", "Together these used 16 vCPU-hours."]}}